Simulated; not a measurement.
{"formula": "C6H18I6N2Pb", "space_group": "P2_1/c", "property": "band gap under pressure", "method": {"name": "r²SCAN+rVV10, from cells of slightly less and more volume with the shape and atoms relaxed, at 0 K", "program": "dft", "known_error": "In our tests of r²SCAN on nine mostly stiff crystals without moments, the gap's dE/d ln V was on average 1.0 eV from the measured one and its dE/dP 7 meV per GPa, though a soft crystal's error per GPa can be many times that."}, "notes": ["Its molecules, chains or layers are only weakly bound to one another, so the modulus, and any slope per GPa, is rough.", "The slopes leave out spin–orbit coupling, which can change them.", "The remaining notes are on the crystal's structure and ground state.", "Without spin–orbit coupling, the gap in r²SCAN+rVV10 of a halide of Tl or Pb is typically about 10% too narrow.", "With spin–orbit coupling a gap in r²SCAN+rVV10 is usually too narrow, so it needn't be nearer the real one than the gap without."], "caution": "Some of these results are doubtful; see the notes after them.", "structure": {"cell": {"a": 13.885, "b": 8.977, "c": 8.468, "beta": 98.3}, "sites": [["N", "4e", 0.1883, 0.047, 0.6083], ["H", "4e", 0.1341, 0.5173, 0.0467], ["H", "4e", 0.1757, 0.1574, 0.5776], ["H", "4e", 0.1854, 0.0388, 0.7294], ["H", "4e", 0.2459, 0.7289, 0.0508], ["H", "4e", 0.2862, 0.0206, 0.4446], ["H", "4e", 0.3019, 0.6782, 0.2426], ["H", "4e", 0.3394, 0.0756, 0.6385], ["H", "4e", 0.4051, 0.6621, 0.5797], ["H", "4e", 0.4092, 0.6838, 0.9487], ["Pb", "2a", 0, 0, 0], ["C", "4e", 0.286, 0.0013, 0.5719], ["C", "4e", 0.3045, 0.6608, 0.1152], ["C", "4e", 0.3987, 0.7176, 0.0685], ["I", "4e", 0.0451, 0.6977, 0.8176], ["I", "4e", 0.2269, 0.0748, 0.0314], ["I", "4e", 0.472, 0.1355, 0.2815]], "relaxed_in": "r²SCAN+rVV10", "starting_structure": "a measured one from the Crystallography Open Database"}, "values": {"gap_slope_with_pressure_meV_per_GPa": -50.8, "gap_slope_with_log_volume_eV": 0.7, "least_direct_gap_slope_with_log_volume_eV": 0.62, "hydrostatic_bulk_modulus_GPa": 13.8}, "ground_state": {"method": "r²SCAN+rVV10", "program": "dft", "energy_above_hull_meV_per_atom": 65, "band_gap_eV": 2.55, "band_gap_with_spin_orbit_eV": 1.73, "magnetic_order": "none"}, "notes_on_the_results": {"notes": ["With 2% less and more volume (steps of 0.02 in ln V), and the shape and atoms relaxed, the pressure changes by +0.29 and −0.26 GPa, which is a bulk modulus of 13.8 GPa. Each 1% of volume changes a by 0.49%, b by 0.28% and c by 0.27%, and the angles too.", "The r²SCAN+rVV10 gap changes by −15 meV when squeezed and by +13 meV when stretched, so dE/d ln V is 0.70 eV and dE/dP is −50.8 meV per GPa.", "The least direct gap changes by −14 meV when squeezed and by +11 meV when stretched, so its dE/d ln V is 0.62 eV and its dE/dP is −45.0 meV per GPa.", "A slope of under 1 eV in the volume is within the method's error, so even its sign is unsure.", "The remaining notes are on the crystal's structure and ground state.", "The ground state's band edges weren't searched for again with spin–orbit coupling, so its gap with that may be too wide."]}, "run_times": {"this_property": ["r²SCAN+rVV10 relaxation in a fixed cell, 9 runs (66 atoms, 48 k-points): from 33 s (4 steps) to 1.9 min (7 steps) on 16 vCPUs, summing to 11 min.", "r²SCAN+rVV10 single point with band energies, 3 runs (66 atoms, 12 k-points, bands at 34 k-points): 26 to 44 s each on 16 vCPUs (Intel Xeon), summing to 98 s.", "Together these used 3.3 vCPU-hours."]}}